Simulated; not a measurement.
{"formula": "InCrS2", "space_group": "Cm", "property": "electric field gradients and quadrupole couplings", "method": {"name": "r²SCAN", "program": "dft", "known_error": "In our tests on 74 crystals, none a known magnet or with a U, 83 quadrupole couplings lay typically 10% from the measured ones, but small ones can be far off, and in four salts with nearly degenerate d orbitals Fe's Mössbauer splittings were mostly 1.6 to 3 times too large."}, "notes": ["The gradients are for atoms at rest. Vzz is the tensor's principal value of largest size. A coupling is the size of eQVzz/h, for the isotope's tabulated quadrupole moment Q (Stone, IAEA, INDC(NDS)-0833, 2021). A site's number counts its element's sites in the structure's order.", "Spin–orbit coupling is left out, which can move the gradients at and beside In. In our tests it moved some heavy elements' by next to nothing, and Bi's in Bi₂Se₃ by over half.", "The gradients are those of the magnetic state, whose order, uneven filling of the orbitals or slight distortion can give a site a gradient or an asymmetry that the structure's symmetry forbids. Where it makes a site's atoms differ, the largest is given. An NQR line leaves out the hyperfine field of that order, which would split it.", "The remaining notes are on the crystal's structure and ground state.", "r²SCAN can choose the wrong magnetic order, or give one to a crystal that really has none."], "caution": "The crystal's structure or ground state is in some doubt; see the notes after the results.", "structure": {"cell": {"a": 16.501, "b": 3.536, "c": 5.983, "beta": 96.98}, "sites": [["In", "2a", 0, 0, 0], ["In", "2a", 0.4068, 0, 0.5114], ["Cr", "2a", 0.2019, 0, 0.4329], ["Cr", "2a", 0.7093, 0, 0.9579], ["S", "2a", 0.1309, 0, 0.7614], ["S", "2a", 0.2907, 0, 0.1429], ["S", "2a", 0.6199, 0, 0.2478], ["S", "2a", 0.7835, 0, 0.6324]], "relaxed_in": "r²SCAN", "starting_structure": "a calculated one from the Alexandria database"}, "values": {"sites": {"In1": {"Vzz_1e21_V_per_m2": -9.57, "asymmetry": 0.23, "Vzz_axis": "at 17° to its shortest bond (to S)", "isotope": "115In", "quadrupole_coupling_size_MHz": 179, "highest_NQR_line_MHz": 29.6}, "In2": {"Vzz_1e21_V_per_m2": -10.5, "asymmetry": 0.25, "Vzz_axis": "at 24° to its shortest bond (to S)", "isotope": "115In", "quadrupole_coupling_size_MHz": 196, "highest_NQR_line_MHz": 32.5}, "Cr1": {"Vzz_1e21_V_per_m2": -1.58, "asymmetry": 0.52, "isotope": "53Cr", "quadrupole_coupling_size_MHz": 5.72, "highest_NQR_line_MHz": 2.99}, "Cr2": {"Vzz_1e21_V_per_m2": -0.96, "asymmetry": 0.74, "isotope": "53Cr", "quadrupole_coupling_size_MHz": 3.49, "highest_NQR_line_MHz": 1.9}, "S1": {"Vzz_1e21_V_per_m2": 2.14, "asymmetry": 0.58, "isotope": "33S", "quadrupole_coupling_size_MHz": 3.59, "highest_NQR_line_MHz": 1.89}, "S2": {"Vzz_1e21_V_per_m2": 2.84, "asymmetry": 0.25, "isotope": "33S", "quadrupole_coupling_size_MHz": 4.76, "highest_NQR_line_MHz": 2.4}, "S3": {"Vzz_1e21_V_per_m2": -2.72, "asymmetry": 0.49, "isotope": "33S", "quadrupole_coupling_size_MHz": 4.57, "highest_NQR_line_MHz": 2.37}, "S4": {"Vzz_1e21_V_per_m2": -2.57, "asymmetry": 0.06, "isotope": "33S", "quadrupole_coupling_size_MHz": 4.31, "highest_NQR_line_MHz": 2.16}}}, "ground_state": {"method": "r²SCAN", "program": "dft", "energy_above_hull_meV_per_atom": 32, "magnetic_order": "antiferromagnetic"}, "notes_on_the_results": {"notes": ["By Löwdin's projections, In1's p orbital along the axis of Vzz holds 0.45 electrons, and the two across it 0.36 each on average; In2's p orbital along the axis of Vzz holds 0.49 electrons, and the two across it 0.37 each on average. These counts move charge from anions to cations, so they compare only between sites with like neighbours, and to about 0.03 electron. In our tests an imbalance of under 0.2 electron followed the gradient poorly.", "The remaining notes are on the crystal's structure and ground state.", "The crystal's relaxation began in space group R3m with 4 atoms in the primitive cell, and didn't keep that symmetry.", "Against the structure on which the magnetic orders were first compared, the lowest one's relaxation strains the crystal by up to 1.2% and shifts atoms by up to 0.80 Å.", "Without a U, the gap in r²SCAN of a compound with moments on an open d shell can be several times too narrow."]}, "run_times": {"this_property": ["r²SCAN single point with electric field gradients (16 atoms, 800 k-points, spin-polarised): 1.7 min on 16 vCPUs (AMD EPYC).", "r²SCAN single point (16 atoms, 800 k-points, spin-polarised): 1.8 min on 16 vCPUs (AMD EPYC).", "Together these used 56 vCPU-minutes."]}}